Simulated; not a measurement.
{"formula": "Ba2Cu2AlF12", "space_group": "P-1", "property": "relaxed structure and formation energy", "method": {"name": "r²SCAN", "program": "dft", "known_error": "On oxides and halides in our tests, it missed measured formation enthalpies by 0.07 eV per atom and volumes by 1% on average. Its competing phases and elements may have used one too. Put on one zero, their energies agreed within 0.13 meV per atom in nine of ten, but about one magnetic run in fifty ended in another state."}, "notes": ["A learned potential took the relaxation's first steps, and DFT finished it. No distortion of lower symmetry was looked for, except any that an order of spins or orbitals brings, so the crystal may be unstable against one.", "The hull is built from a list of measured and predicted phases of these elements, in the same method. Most of those were relaxed by a learned potential and then loosely by DFT, which in a few left the potential's cell as it was.", "In our tests the cohesive energies of 22 transition metals missed by 0.4 eV per atom on average, and a compound carries its elements' errors in proportion.", "A label such as F1 counts that element's sites, in the structure's order.", "The formation energy is relative to bcc Ba, fcc Cu, fcc Al and F₂ molecules.", "Our list of phases has no other structure of this formula, so none was compared.", "Its gap is called direct or indirect in the zone of the magnetic cell, which is twice as large as the crystal's primitive cell and folds its bands.", "r²SCAN can choose the wrong magnetic order, or give one to a crystal that really has none."], "caution": "Some of these results are doubtful; see the notes after them.", "values": {"formation_energy_eV_per_atom": -3.175, "energy_above_hull_meV_per_atom": 0, "cohesive_energy_eV_per_atom": 4.7, "band_gap_eV": 0.22, "gap_is_direct": false, "least_direct_gap_eV": 0.29, "density_g_per_cm3": 4.97, "volume_Å3_per_atom": 12.9, "magnetic_order": "antiferromagnetic", "kind_of_order_is_decided_in_this_method": false, "net_moment_μB_per_formula_unit": 0.0, "dimensions_of_bonding": 3, "is_polar": false, "nearest_neighbours_Å": {"Al–F": 1.78, "Cu–F": 1.85, "Ba–F": 2.68}, "neighbours": {"Ba": "12 F at 2.68 to 3.26 Å [2 more F at 3.63 to 3.74 Å]", "Cu": "6 F at 1.85 to 2.03 Å [CuF₆ octahedron, angles 79 to 98°]", "Al": "6 F (2 at 1.78 and 4 at 1.83 Å) [AlF₆ octahedron]", "F1": "1 Al at 1.78 Å and 2 Ba at 2.78 and 2.80 Å", "F2": "1 Al at 1.83 Å, 1 Cu at 1.97 Å (Al–F–Cu 132°) and 2 Ba at 3.00 and 3.26 Å", "F3": "2 Cu at 1.97 and 2.03 Å (101° apart) and 2 Ba at 2.82 and 2.86 Å", "F4": "1 Cu at 1.87 Å and 3 Ba (1 at 2.83, 1 at 2.88 and 1 at 3.04 Å)", "F5": "1 Al at 1.83 Å, 1 Cu at 1.98 Å (Al–F–Cu 132°) and 1 Ba at 2.84 Å", "F6": "1 Cu at 1.85 Å and 2 Ba at 2.68 and 2.71 Å"}, "shortest_distances_of_other_pairs_Å": {"Cu–Cu": 3.08, "Cu–Al": 3.47, "Ba–Cu": 3.6, "Ba–Al": 3.86}, "lowest_mixture_of_other_formulas": [{"formula": "Ba2Cu3F12", "space_group": "P-1", "share_of_atoms": 0.5, "formation_energy_eV_per_atom": -2.672, "structure_is_by_analogy": true}, {"formula": "BaAlF5", "space_group": "P2_12_12_1", "share_of_atoms": 0.412, "formation_energy_eV_per_atom": -4.069, "structure_is_from": "the Materials Project"}, {"formula": "CuF2", "space_group": "P2_1/c", "share_of_atoms": 0.088, "formation_energy_eV_per_atom": -1.833, "structure_is_from": "the Materials Project"}], "energy_above_that_mixture_meV_per_atom": -2}, "structure": {"cell": {"a": 5.196, "b": 6.824, "c": 7.37, "alpha": 64.43, "beta": 70.61, "gamma": 73.6}, "sites": [["Ba", "2i", 0.2027, 0.2957, 0.2628], ["Cu", "2i", 0.4482, 0.7264, 0.3274], ["Al", "1a", 0, 0, 0], ["F", "2i", 0.0454, 0.7296, 0.0056], ["F", "2i", 0.1007, 0.8937, 0.2454], ["F", "2i", 0.2544, 0.4689, 0.5372], ["F", "2i", 0.323, 0.8526, 0.528], ["F", "2i", 0.3597, 1.0179, 0.8553], ["F", "2i", 0.4569, 0.4111, 0.8596]], "relaxed_in": "r²SCAN", "before_relaxation": {"source": "a guess, made by putting other elements into another crystal's structure, and relaxing or resizing it with learned potentials", "space_group": "P-1", "cell": {"a": 5.177, "b": 6.934, "c": 7.363, "alpha": 66.07, "beta": 71.68, "gamma": 70.52}, "sites": [["Ba", "2i", 0.207, 0.3019, 0.2575], ["Cu", "2i", 0.4543, 0.7249, 0.3276], ["Al", "1a", 0, 0, 0], ["F", "2i", 0.0325, 0.7335, 0.001], ["F", "2i", 0.1111, 0.8837, 0.2484], ["F", "2i", 0.2342, 0.4381, 0.5636], ["F", "2i", 0.3314, 0.8538, 0.5207], ["F", "2i", 0.3556, 0.9875, 0.8669], ["F", "2i", 0.4511, 0.4254, 0.8448]]}}, "notes_on_the_results": {"notes": ["Through its 12 F, Ba shares faces with 1 Ba and 2 Cu, edges with 4 Ba, 2 Cu and 1 Al, and corners with 2 Ba, 2 Cu and 3 Al. Through its 6 F, Cu shares faces with 2 Ba, edges with 2 Ba and 1 Cu, and corners with 2 Ba and 2 Al. Through its 6 F, Al shares edges with 2 Ba, and corners with 6 Ba and 4 Cu.", "The magnetic order is undecided, since the lowest states are too close to rank with confidence.", "Without a U, the gap in r²SCAN of a compound with moments on an open d shell can be several times too narrow."]}, "run_times": {"relaxation_and_ground_state": ["The learned potential PET-MAD, first guess at the structure, which DFT may not use (17 atoms): 19 s on 4 vCPUs (AMD EPYC).", "r²SCAN single point, 31 runs: from 7 s (17 atoms, 96 k-points, light settings) to 42 s (34 atoms, 105 k-points, spin-polarised) on 16 vCPUs, summing to 11 min.", "r²SCAN relaxation, 2 runs (spin-polarised, 7 steps): 55 s (17 atoms, 210 k-points) and 59 s (34 atoms, 96 k-points) on 16 vCPUs (AMD EPYC).", "r²SCAN single point with band energies, 2 runs (34 atoms, 105 k-points, spin-polarised): 73 s (bands at 37 k-points) and 99 s (bands at 177 k-points) on 16 vCPUs (AMD EPYC).", "Together these used 4.3 vCPU-hours."]}}